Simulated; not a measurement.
{"formula": "V3GaCN", "space_group": "P-3m1", "property": "plasma frequency and Fermi velocity", "method": {"name": "r²SCAN", "program": "The DFT code and BoltzTraP2 26.3.1", "known_error": "In our tests on 28 metals, its plasma frequencies missed the measured ones by 13% in the median and were mostly too high, most of all in the magnets Fe and FeSn, at 1.7 and 2.6 times the measured."}, "notes": ["BoltzTraP2 interpolated the bands from 588 irreducible k-points. The sums over the Fermi surface are at 300 K, without spin–orbit coupling. The plasma frequency is Drude's, unscreened. All electrons are taken to have one mean free path λ, which isn't calculated. Correlations that make electrons heavier are left out.", "These are the figures of the magnetic order that is given, and can change much with that order.", "The remaining notes are on the crystal's structure and ground state.", "r²SCAN can give a metal moments that are too large, or that the real one lacks, and can choose the wrong order."], "caution": "The crystal's structure or ground state is in some doubt; see the notes after the results.", "values": {"plasma_frequency_eV": 2.14, "rms_fermi_velocity_1e5_m_per_s": 1.94, "resistivity_times_mean_free_path_1e-16_ohm_m2": 23.1, "lowest_plasma_frequency_eV": 1.0, "highest_plasma_frequency_eV": 2.53, "resistivity_times_mean_free_path_along_best_axis_1e-16_ohm_m2": 17.0, "resistivity_times_mean_free_path_along_worst_axis_1e-16_ohm_m2": 82.0}, "structure": {"cell": {"a": 2.918, "c": 17.696}, "sites": [["V", "1a", 0, 0, 0], ["V", "1b", 0, 0, 0.5], ["V", "2d", "1/3", "2/3", 0.1308], ["V", "2d", "1/3", "2/3", 0.3706], ["Ga", "2c", 0, 0, 0.2511], ["C", "2d", "1/3", "2/3", 0.5697], ["N", "2d", "1/3", "2/3", 0.9316]], "relaxed_in": "r²SCAN", "starting_structure": "a calculated one from the Open Quantum Materials Database"}, "ground_state": {"method": "r²SCAN", "program": "dft", "energy_above_hull_meV_per_atom": 54, "magnetic_order": "antiferromagnetic"}, "notes_on_the_results": {"notes": ["The plasma frequency is 2.53 eV in the ab plane and 1.00 along c, with a root mean square of 2.14. On their own k-mesh, these sums have 0.51 states per eV and atom at the Fermi level.", "The resistivity times λ is 17.0 × 10⁻¹⁶ Ω m² in the ab plane and 82.0 along c, with a harmonic mean of 23.1.", "The remaining notes are on the crystal's structure and ground state.", "In its magnetic order, a distortion strains the crystal by up to 0.5% and shifts atoms by up to 0.02 Å, which is averaged out in the structure that is given."]}, "run_times": {"this_property": ["r²SCAN single point with band energies, 5 runs (24 atoms, 576 k-points, spin-polarised): from 1.8 min (bands at 83 k-points) to 3.7 min (bands at 588 k-points) on 16 vCPUs (AMD EPYC), summing to 12 min.", "BoltzTraP2, band interpolation and Boltzmann transport, 3 runs (24 atoms, 20 bands): from 5 s (83 irreducible k-points) to 7 s (588 irreducible k-points) on 4 vCPUs (AMD EPYC), summing to 18 s.", "Together these used 3.3 vCPU-hours."]}}